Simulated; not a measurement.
{"formula": "C22H17As", "space_group": "P2_1", "property": "relaxed structure and formation energy", "method": {"name": "r²SCAN+rVV10", "program": "dft", "known_error": "On molecular and organic crystals with hydrogen in our tests, none with a Hubbard U, it put 14 formation energies 0.1 eV per atom below their measured enthalpies, and made volumes 5% too small, on average. Its competing phases and elements may have used any of our builds. Put on one zero, their energies agreed within 0.13 meV per atom in nine of ten, but about one magnetic run in fifty ended in another state."}, "notes": ["The hull is built from a list of measured and predicted phases of these elements, in the same method. Most of those were relaxed by a learned potential and then loosely by DFT, which in a few left the potential's cell as it was.", "The formation energy leaves out zero-point energy, which matters with so much hydrogen.", "The cohesive energy is relative to free atoms, and not to free molecules.", "An organic compound can lie far above the hull and still keep, since its bonds change only over high barriers.", "The groups are judged by their atoms' distances, and leave out bonds to metals.", "A label such as C1 counts that element's sites, in the structure's order.", "Our list of phases has no other structure of this formula, so none was compared.", "In a crystal of molecules, the gap in r²SCAN+rVV10 was typically 35 to 45% narrower than by G₀W₀ in our tests."], "structure": {"cell": {"a": 12.034, "b": 5.79, "c": 12.296, "beta": 114.77}, "sites": [["C", "2a", 0.0236, 0, 0.3016], ["C", "2a", 0.0207, 0.1919, 0.3644], ["C", "2a", 0.0375, 0.2532, 0.8802], ["C", "2a", 0.0492, 0.4586, 0.8252], ["C", "2a", 0.0995, 0.1955, 0.49], ["C", "2a", 0.1061, 0.2156, 1.0018], ["C", "2a", 0.1336, 0.6244, 0.8967], ["C", "2a", 0.1717, 0.0074, 0.537], ["C", "2a", 0.1887, 0.3823, 0.071], ["C", "2a", 0.2023, 0.5864, 0.0177], ["C", "2a", 0.2506, 0.9677, 0.6624], ["C", "2a", 0.2593, 0.1295, 0.7511], ["C", "2a", 0.271, 0.7731, 0.3748], ["C", "2a", 0.2967, 0.9586, 0.3169], ["C", "2a", 0.3185, 0.7627, 0.6998], ["C", "2a", 0.3317, 0.0873, 0.8712], ["C", "2a", 0.3474, 0.5802, 0.4065], ["C", "2a", 0.3913, 0.7214, 0.82], ["C", "2a", 0.398, 0.9508, 0.2903], ["C", "2a", 0.3983, 0.8827, 0.9064], ["C", "2a", 0.4497, 0.5737, 0.3808], ["C", "2a", 0.4744, 0.7582, 0.3219], ["H", "2a", 0.0268, 0.6215, 0.1726], ["H", "2a", 0.0389, 0.8378, 0.6758], ["H", "2a", 0.0945, 0.0559, 0.042], ["H", "2a", 0.0985, 0.3442, 0.5434], ["H", "2a", 0.1456, 0.7845, 0.8574], ["H", "2a", 0.2075, 0.289, 0.7262], ["H", "2a", 0.2425, 0.3564, 0.166], ["H", "2a", 0.2371, 0.1084, 0.2929], ["H", "2a", 0.2666, 0.7166, 0.0714], ["H", "2a", 0.313, 0.6335, 0.6337], ["H", "2a", 0.3276, 0.4342, 0.4509], ["H", "2a", 0.3338, 0.2131, 0.9375], ["H", "2a", 0.4173, 0.0956, 0.2448], ["H", "2a", 0.441, 0.56, 0.8465], ["H", "2a", 0.4527, 0.8455, 1.0002], ["H", "2a", 0.4467, 0.2508, 0.6993], ["H", "2a", 0.5096, 0.4243, 0.4068], ["As", "2a", 0.1287, 0.7712, 0.4127]], "relaxed_in": "r²SCAN+rVV10", "before_relaxation": {"source": "a measured one from the Crystallography Open Database", "space_group": "P2_1", "cell": {"a": 12.226, "b": 6.033, "c": 12.546, "beta": 115.22}, "sites": [["C", "2a", 0.0229, 0, 0.3012], ["C", "2a", 0.0225, 0.1848, 0.3598], ["C", "2a", 0.0378, 0.2646, 0.8784], ["C", "2a", 0.0499, 0.4573, 0.8243], ["C", "2a", 0.1012, 0.1913, 0.4847], ["C", "2a", 0.1053, 0.2251, 0.9976], ["C", "2a", 0.1352, 0.6098, 0.8961], ["C", "2a", 0.1695, 0.0104, 0.5322], ["C", "2a", 0.1878, 0.3779, 0.0652], ["C", "2a", 0.2031, 0.5709, 0.0143], ["C", "2a", 0.249, 0.9756, 0.6564], ["C", "2a", 0.2572, 0.129, 0.7426], ["C", "2a", 0.266, 0.7772, 0.3757], ["C", "2a", 0.2951, 0.954, 0.3225], ["C", "2a", 0.3193, 0.785, 0.6957], ["C", "2a", 0.3307, 0.0956, 0.8603], ["C", "2a", 0.3385, 0.5916, 0.4039], ["C", "2a", 0.3933, 0.7488, 0.8138], ["C", "2a", 0.3946, 0.9419, 0.2961], ["C", "2a", 0.3992, 0.9063, 0.8962], ["C", "2a", 0.4379, 0.5829, 0.3792], ["C", "2a", 0.4656, 0.7549, 0.3256], ["H", "2a", 0.0171, 0.6576, 0.1669], ["H", "2a", 0.0266, 0.8043, 0.6784], ["H", "2a", 0.0952, 0.0945, 0.0318], ["H", "2a", 0.1053, 0.314, 0.5311], ["H", "2a", 0.1482, 0.7386, 0.8624], ["H", "2a", 0.2102, 0.2566, 0.7193], ["H", "2a", 0.2335, 0.3507, 0.145], ["H", "2a", 0.2483, 0.082, 0.3057], ["H", "2a", 0.2582, 0.6761, 0.0611], ["H", "2a", 0.3139, 0.677, 0.6407], ["H", "2a", 0.3194, 0.4718, 0.4395], ["H", "2a", 0.3344, 0.2008, 0.9159], ["H", "2a", 0.4123, 0.0601, 0.2586], ["H", "2a", 0.4406, 0.6218, 0.8386], ["H", "2a", 0.4496, 0.8852, 0.9756], ["H", "2a", 0.4677, 0.247, 0.6916], ["H", "2a", 0.487, 0.4578, 0.3989], ["As", "2a", 0.1252, 0.7799, 0.4118]]}}, "values": {"formation_energy_eV_per_atom": 0.057, "energy_above_hull_meV_per_atom": 193, "cohesive_energy_eV_per_atom": 5.25, "band_gap_eV": 2.01, "gap_is_direct": false, "least_direct_gap_eV": 2.05, "density_g_per_cm3": 1.52, "volume_Å3_per_atom": 9.72, "magnetic_order": "none", "covalent_groups_of_non_metals_per_formula_unit": {"C22H17As": 1}, "dimensions_of_bonding": 0, "is_polar": true, "nearest_neighbours_Å": {"C–H": 1.08, "C–C": 1.36, "C–As": 1.94}, "neighbours": {"C1, C8 and C13": "2 C at 1.36 to 1.45 Å (120 to 127° apart) and 1 As at 1.94 to 1.95 Å", "C2, C3, C5, C6, C7, C9, C10, C12, C14, C15, C16, C17, C18, C19, C20, C21 and C22": "1 H at 1.08 to 1.09 Å and 2 C at 1.36 to 1.43 Å (C–C–C 117 to 121°)", "C4 and C11": "3 C at 1.40 to 1.45 Å", "H1, H2, H3, H4, H5, H6, H7, H8, H9, H10, H11, H12, H13, H14, H15, H16 and H17": "1 C at 1.08 to 1.09 Å", "As": "3 C (1 at 1.94 and 2 at 1.95 Å)"}, "lowest_mixture_of_other_formulas": [{"formula": "CH4", "space_group": "I-43m", "share_of_atoms": 0.531, "formation_energy_eV_per_atom": -0.258, "structure_is_from": "the Materials Project"}, {"formula": "C", "share_of_atoms": 0.444}, {"formula": "As", "share_of_atoms": 0.025}], "energy_above_that_mixture_meV_per_atom": 193}, "measured": ["Measured at 296 K: a = 12.226 Å, b = 6.033 Å, c = 12.546 Å and β = 115.22° (Ishidoshiro et al., Organic letters, 2015; COD 1555319). The relaxed volume is 7.1% smaller. In the measured cell, the relaxed fractional coordinates put every atom but H within 0.18 Å of its measured place, and every H within 0.37 Å. A measured place of H is often rough, above all where it was found with X-rays, which hardly see H and put it too near the atom that it is bonded to."], "notes_on_the_results": {"notes": ["DFT reaches this structure both by itself and after a learned potential has taken the relaxation's first steps. No distortion of lower symmetry was looked for, except any that an order of spins or orbitals brings, so the crystal may be unstable against one.", "Its volume ends 7% smaller than in the measured structure from which it began. The calculation leaves out thermal and zero-point expansion.", "The strongest bonds, judged by their lengths, form separate C₂₂H₁₇As groups, and the shortest contact between those is H–H at 2.14 Å. Between atoms other than H it is C–As at 3.45 Å.", "The formation energy is relative to graphite, H₂ molecules and grey As.", "No moments survive from a start with parallel spins.", "The band gap is indirect, from the zone-boundary point k = (0, 0, 0.5) to a point near k = (0.21, 0.45, 0.37). The least direct gap lies at a point near k = (0, 0.44, 0.5). Here k is in the reciprocal axes of the conventional cell."]}, "run_times": {"relaxation_and_ground_state": ["The learned potential PET-MAD, first guess at the structure, which DFT may not use (80 atoms): 44 s on 4 vCPUs (Intel Xeon).", "r²SCAN+rVV10 single point, 2 runs (80 atoms, 12 k-points, spin-polarised): 22 to 32 s each on 16 vCPUs (Intel Xeon).", "r²SCAN+rVV10 relaxation, 3 runs (80 atoms): from 45 s (12 k-points, 11 steps) to 50 s (12 k-points, 13 steps) on 16 vCPUs (Intel Xeon), summing to 2.4 min.", "r²SCAN+rVV10 single point with band energies, 3 runs (80 atoms, 12 k-points): from 26 s (bands at 23 k-points) to 45 s (bands at 43 k-points) on 16 vCPUs (Intel Xeon), summing to 1.7 min.", "Together these used 83 vCPU-minutes."]}}